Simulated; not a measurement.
{"formula": "Ba2LuOsO6", "space_group": "Fm-3m", "property": "Bader charges", "method": {"name": "r²SCAN, with Bader's analysis of the density", "program": "our DFT code", "known_error": "In our tests on over 100 crystals, our DFT code's and VASP's mean charges of an element differed by 0.01 e in the median, and by about 0.3 e at most, in perchlorates, where our DFT code's match a calculation with all the electrons."}, "notes": ["A Bader charge is not an oxidation state: in a salt it's usually smaller, and in an alloy it also counts how the atoms share the space.", "Our own script averages the atoms' charges, and gives any maximum of the density on a bond between two like atoms of a non-metal or metalloid to those atoms.", "The values leave out spin–orbit coupling.", "The remaining notes are on the crystal's structure and ground state.", "The magnetic orders were compared without spin–orbit coupling, which is strong on Os, and can change which is lowest.", "r²SCAN can choose the wrong magnetic order, or give one to a crystal that really has none."], "caution": "The crystal's structure or ground state is in some doubt; see the notes after the results.", "structure": {"cell": {"a": 8.3}, "sites": [["Ba", "8c", 0.25, 0.25, 0.25], ["Lu", "4a", 0, 0, 0], ["Os", "4b", 0.5, 0.5, 0.5], ["O", "24e", 0.2629, 0, 0]], "relaxed_in": "r²SCAN", "starting_structure": "a calculated one from the Alexandria database"}, "values": {"mean_charges_e": {"Ba": 1.58, "Lu": 2.17, "Os": 2.34, "O": -1.28}, "mean_basin_volumes_Å3": {"Ba": 22.1, "Lu": 11.2, "Os": 10.5, "O": 12.8}}, "ground_state": {"method": "r²SCAN", "program": "our DFT code", "energy_above_hull_meV_per_atom": 0, "magnetic_order": "antiferromagnetic"}, "notes_on_the_results": {"notes": ["The remaining notes are on the crystal's structure and ground state.", "Without a U, the gap in r²SCAN of a compound with moments on an open d shell can be several times too narrow."]}, "run_times": {"this_property": ["Our DFT code, r²SCAN single point with Bader charges (20 atoms, 150 k-points, spin-polarised): 16 s on 16 vCPUs (AMD EPYC)."]}}